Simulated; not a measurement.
{"formula": "SrAg", "space_group": "Pnma", "property": "optical response and colour of a metal", "method": {"name": "r²SCAN", "program": "dft", "known_error": "In our tests on 21 metals, its reflectance near 633 nm missed the measured one by 4 percentage points in the median, but by 19 to 28 in copper, TiN and AuAl₂, and in an earlier test by 38 in VN."}, "notes": ["The spectrum is that of independent particles, without local fields or spin–orbit coupling. The free electrons' damping isn't calculated, but taken as 0.1 eV. The transitions between bands are smeared by 0.1 eV, and their lifetimes, which would smooth peaks and dips, are left out.", "A reflectance is a flat surface's at normal incidence, and the colour is that of its mirror reflection in daylight. They and ε are means over polarisations. The film is free-standing and has that mean ε, and the sunlight is AM1.5G. The sphere is far smaller than the wavelength, and a value for a range is a mean over photon energy.", "r²SCAN puts the filled d bands of Ag too high, so any transitions from them begin too low, in a true metal by some tenths of an eV.", "The lowest plasmon is taken as the first energy at which ε₁ rises through zero with an ε₂ under 2, or under 5 if that zero is sharp. The strongest peak of energy loss can lie far higher."], "values": {"unscreened_plasma_energy_of_free_electrons_eV": 3.47, "least_unscreened_plasma_energy_over_polarisations_eV": 2.88, "polarisation_of_plasmon_and_onset": "along b", "lowest_plasmon_eV": 4.3, "interband_onset_eV": null, "width_of_clear_window_above_plasmon_eV": 0.0, "reflectance_percent": {"450 nm": 61, "550 nm": 59, "633 nm": 66, "650 nm": 66}, "permittivity_at_633_nm": {"ε1": -8.6, "ε2": 9.0}, "interband_ε2": {"0.5 eV": 60, "0.75 eV": 47, "1 eV": 29, "1.25 eV": 17, "1.5 eV": 12, "2 eV": 8.3, "3 eV": 3.5, "5 eV": 2.4}, "plasmonic_quality_−ε1/ε2_at_633_nm": 0.95, "colour_CIELAB": {"L*": 82, "a*": 4, "b*": 0, "C*": 4}, "sunlight_absorbed_by_an_opaque_piece_percent": 33, "daylight_through_a_10_nm_film_percent": 46, "width_of_hyperbolic_range_eV": 0.0, "absorption_of_a_small_sphere_in_water_um2_per_um3": {"400 to 700 nm": 42, "700 to 1350 nm": 6.8}, "mean_interband_ε2_from_800_to_2500_nm": 32}, "structure": {"cell": {"a": 16.676, "b": 4.767, "c": 6.362}, "sites": [["Sr", "4c", 0.0348, 0.25, 0.245], ["Sr", "4c", 0.285, 0.25, 0.0079], ["Ag", "4c", 0.1082, 0.25, 0.7569], ["Ag", "4c", 0.3577, 0.25, 0.4967]], "relaxed_in": "r²SCAN", "starting_structure": "a measured one from the Crystallography Open Database"}, "ground_state": {"method": "r²SCAN", "program": "dft", "energy_above_hull_meV_per_atom": 0, "magnetic_order": "none"}, "notes_on_the_results": {"notes": ["The free electrons' plasma energy is 3.47 eV (3.5 along a, 3.9 along b and 2.9 along c). The plasmon is given for light polarised along b, where the crystal conducts best. With the transitions between bands, the lowest plasmon lies at 4.30 eV, where that polarisation's ε₁ rises through zero and ε₂, with the free electrons' part, is 1.4. By axis, the lowest plasmons are: 4.22 eV along a, 4.30 eV along b and 4.52 eV along c.", "Up to 8 eV, the mean ε₂ of the transitions between bands has a local peak of 3.0 at 6.2 eV. For light polarised along b, the ε₂ of the transitions between bands is already over 1 at 0.3 eV, the lowest energy that is looked at, so no onset is given. It is over 1 at the plasmon, so no clear window, in which it would stay under 1, opens there.", "At 633 nm, depending on the polarisation, it reflects 63% along a, 69% along b and 66% along c, a contrast of 6 points.", "Between 0.5 and 5 eV, a small sphere of it in water absorbs with its most prominent peak at 3.41 eV, where its cross-section for each volume is 134 μm² per μm³ and ε is −2.8 + 2.1i for the polarisation that absorbs most. The sphere's plasmon needs ε₁ near −3.5 and a small ε₂.", "From 7.43 eV to 8 eV, the highest that is looked at, ε₁ is negative for one polarisation and positive for another, and that is the widest of several such stretches. But to count as hyperbolic it has to be larger in size than ε₂ in both, and no such range is 0.05 eV wide. Within that stretch it comes nearest at 7.56 eV, where ε is −0.28 + 1.4i along a, 0.17 + 1.6i along b and −0.03 + 1.3i along c."]}, "run_times": {"this_property": ["r²SCAN single point with independent-particle optics (16 atoms, 120 k-points, 175 empty bands): 35 min on 16 vCPUs (AMD EPYC)."]}}